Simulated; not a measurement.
{"formula": "Ba2Zn2ClF7", "space_group": "P2_1/m", "property": "electronic permittivity and Born charges", "method": {"name": "HSE06 perturbation theory, with the ions held, on the structure from r²SCAN", "program": "dft", "known_error": "In our tests of HSE06 on 19 crystals without moments, the electronic permittivity was typically 2% from the measured one, and at worst 35% too low."}, "notes": ["The indices and the reflectance, at normal incidence, hold well below the gap and above the vibrations, and the polarisability is by Clausius and Mossotti's relation. A single permittivity is a mean over directions, and the single index and the reflectance follow from the mean electronic permittivity. The principal indices are listed lowest first, and the birefringence is their spread.", "Tensors have x along a and y in the plane of a and b, and a Born tensor is that of the atom at its site's listed position, with a row for each direction of the field. An element's sites are numbered in the structure's order.", "The structure's stability wasn't tested in HSE06.", "The remaining notes are on the crystal's structure and ground state.", "The gap of a halide in r²SCAN is typically 25 to 35% too narrow, by our tests."], "structure": {"cell": {"a": 7.668, "b": 5.797, "c": 8.923, "beta": 106.9}, "sites": [["Ba", "2e", 0.1662, 0.25, 0.4107], ["Ba", "2e", 0.2017, 0.25, 0.9267], ["Zn", "2e", 0.6724, 0.25, 0.2662], ["Zn", "2e", 0.6851, 0.25, 0.8281], ["Cl", "2e", 0.62, 0.25, 0.5311], ["F", "2e", 0.7544, 0.25, 0.0678], ["F", "4f", 0.1271, 0.5075, 0.1587], ["F", "4f", 0.1396, 0.5014, 0.6549], ["F", "4f", 0.493, 0.0024, 0.1702]], "relaxed_in": "r²SCAN", "starting_structure": "a measured one from the Crystallography Open Database"}, "values": {"electronic_permittivity": 2.49, "refractive_index": 1.58, "principal_refractive_indices": [1.558, 1.58, 1.593], "birefringence": 0.035, "reflectance_below_the_gap": 0.05, "electronic_polarisability_Å3_per_formula_unit": 15.0, "electronic_permittivity_tensor": [[2.43, 0, -0.03], [0, 2.49, 0], [-0.03, 0, 2.53]], "born_charges_e": [{"site": "Ba1", "mean": 2.64, "tensor": [[2.62, 0, 0], [0, 2.75, 0], [0.01, 0, 2.56]]}, {"site": "Ba2", "mean": 2.71, "tensor": [[2.54, 0, -0.04], [0, 2.78, 0], [-0.04, 0, 2.81]]}, {"site": "Zn1", "mean": 2.31, "tensor": [[2.24, 0, -0.05], [0, 2.23, 0], [-0.2, 0, 2.45]]}, {"site": "Zn2", "mean": 2.31, "tensor": [[2.13, 0, -0.12], [0, 2.28, 0], [0.01, 0, 2.5]]}, {"site": "Cl", "mean": -1.14, "tensor": [[-0.98, 0, 0.13], [0, -1.01, 0], [0.12, 0, -1.41]]}, {"site": "F1", "mean": -1.27, "tensor": [[-0.92, 0, 0.24], [0, -1.21, 0], [0.25, 0, -1.66]]}, {"site": "F2", "mean": -1.27, "tensor": [[-1.22, -0.07, 0.03], [-0.07, -1.28, 0.05], [-0.02, 0, -1.3]]}, {"site": "F3", "mean": -1.29, "tensor": [[-1.32, -0.02, -0.01], [0, -1.29, -0.05], [0.04, -0.02, -1.26]]}, {"site": "F4", "mean": -1.23, "tensor": [[-1.27, -0.3, -0.1], [-0.33, -1.34, -0.1], [-0.09, -0.09, -1.07]]}]}, "ground_state": {"method": "r²SCAN", "program": "dft", "energy_above_hull_meV_per_atom": 0, "magnetic_order": "none"}, "run_times": {"this_property": ["HSE06 single point (24 atoms, 8 k-points): 19 s on 16 vCPUs (AMD EPYC).", "HSE06 DFPT permittivity and Born charges with their ground state (24 atoms, 8 k-points): 9.2 min on 16 vCPUs (Intel Xeon).", "Together these used 2.5 vCPU-hours."]}}